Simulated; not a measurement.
{"defect": "interstitial O", "place": "1.0 Å into the amorphous SiO₂ from interface 2, 4H-SiC(11-20) under SiO₂", "stack": "SiO₂ on 4H-SiC(11-20)", "series": ["interstitial O in a stack of SiO₂ on 4H-SiC(11-20), by its depth at interface 2, 4H-SiC(11-20) under SiO₂"], "model": "The clean cell has 247 atoms and is 10.7 × 10.1 Å in the plane. It repeats 15 Å of 4H-SiC and 11 Å of amorphous SiO₂, with no vacuum. In the plane the 4H-SiC has r²SCAN's lattice constant (a = 3.078 Å). The film is one small, fully bonded network of about 2.2 g/cm³, which stands in for the glass. Interface 1 has seven Si–O, four C–Si and three C–O bonds to the film. Interface 2 has seven Si–O, five C–Si and two C–O bonds to the film. The cell is one of 48 networks that were annealed by switching bonds under a model of springs, with four H atoms on chosen sorts of site. The learned potential PET-MAD relaxed the lowest, and r²SCAN chose among eight for a low energy, a clean gap, a small field in the channel and a usual density. The cell was aged until 47 anneals and pushes with PET-MAD proposed nothing that r²SCAN put 0.01 eV lower. r²SCAN then relaxed its atoms and its period. A real interface has many local structures, and this is only one.", "method": "Plane-wave PAW DFT in our DFT code, with waves that fade out about a cutoff of 510 eV and end at 561, the one k-point (¼, ¼, ¼) and 0.01 eV of Gaussian smearing. The meta-GGA r²SCAN and the screened hybrid HSE06 each relaxed all the atoms, at a fixed lattice. The learned potential PET-MAD, which knows no charge, relaxed 108 starts near this site and proposed 24 forms. Rough neutral single points, and then the relaxed states' orbitals, suggested which charges could be stable with the Fermi level between about -1.6 and 4.7 eV on HSE06's scale below. No charge past ±4 was tried, nor past ±2 in a cell that differs from the clean one only by an O atom or an added H. r²SCAN relaxed the likeliest forms, and some that were built by rule, with the charge +2, +1, 0, −1 or −2. In each charge that it held, it also relaxed any new form among the lowest two that another learned potential found from those forms and 32 or more distortions. That search had two rounds, whose starts and forms are counted together, repeats included. The second had more and other distortions, and handed up to twice as many forms to r²SCAN. A state had counted only by a dangling bond that the defect had made further out, so its charge and those beside it then had two more rounds of the search from distortions. HSE06 relaxed the lowest of them and further starts, with the charge +2, +1, 0, −1 or −2. Each charge's lowest state was then solved again, in every functional, with a free spin and a search for lower electronic states. A charge counts only if it stays at the defect. Its periodic images are removed by this study's own solution of Komsa and Pasquarello's model, with a Gaussian charge and a fitted dipole between layers of calculated permittivity, lined up at the far atoms. As a check, HSE06 relaxed each state again in a cell of twice the area, without that search. A layer's band edges are calculated apart, in the same functional on a k-mesh, and lined up by the potential at its inner atoms. They are the bulk material's, and lack a thin layer's confinement, though a monolayer's are those of the lone sheet. A crystal's have r²SCAN's shift from spin–orbit coupling, which nothing else has, and a glass's lie in the tails of its bands. No energy has vibrations or temperature.", "known_errors": "Against 10 measured levels of dangling bonds at Si and SiC under SiO₂, HSE06 was 0.58 eV off on average (28% of the gap). That failed our check, as it did no better between like cases than predicting no change. On Si its +1/0 levels were on average 0.31 eV too low (28%), and its 0/−1 levels 0.13 eV too high (12%). On SiC those of a C adatom over a second-layer C, which may not be the measured centre, were 2.01 eV too high (62%). On the hollow site, which was tried afterwards, its +1/0 level was 0.43 eV too low (13%), and its 0/−1 level 0.92 eV too high (28%). Against 46 measured levels of main-group defects in bulk crystals, placed in the middle of such stacks' channels, HSE06 gave a value for 43, and was 0.13 eV off on average (7% of the gap). That missed our marks, but beat predicting no change between like cases. Against 24 measured levels of transition metals placed likewise, HSE06 was 0.18 eV off on average (13% of the gap). That passed our check. Against 9 measured levels in insulators, which are less surely assigned, HSE06 gave a value for 7, and was 0.54 eV off on average (8% of the insulator's calculated gap), mostly too low. That missed our marks, but beat predicting no change between like cases. Against 36 measured valence offsets at insulators, HSE06 was 0.73 eV off on average (36% of their size), mostly too low. That missed our marks, but beat predicting no change between like cases. HSE06's isotropic hyperfine couplings were a median of 22% from 9 measured ones. That missed our marks, but beat predicting no change between like cases. A 4×4 k-mesh moved r²SCAN's formation energies of seven defects by up to 0.03 eV (about 1%) in a stack on Si that is 12 Å wide, and a Si vacancy's by 0.18 eV (about 5%) in one of 11 Å. The search for forms had one round unless the method says two, and it can miss a lower one, above all in a glass. After one round, a harder search put some charge over 0.1 eV lower in r²SCAN in 18 of 70 random defects, by 0.55 eV on average (19% of those formation energies) and up to 1.3. After two, a third round did so in 8 of 50 others, by 0.47 eV on average (23% of those formation energies) and up to 1.0. A state with fewer than two unpaired electrons had our DFT code's light search for lower electronic states, and its standard one lowered none of 180 such states. In 139 defects, VASP's r²SCAN levels on the same structures differed by 0.02 eV on average (0.8% of the first layer's HSE06 gap).", "notes": ["In HSE06 these atoms have left their sites in the clean stack, by up to 3.6 Å: in charge +2 and +1, C6 and O199; in charge −1, Si7. The energies and levels of such a charge include that rearrangement.", "In HSE06's charge −2 the defect's rebonding has left C26 short of a bond, about 5 Å away and 2.3 Å into the 4H-SiC from interface 2, 4H-SiC(11-20) under SiO₂. A carrier on such an atom counts as staying at the defect, but the place given and the model of the images don't follow it there. ", "In HSE06's charge +2 the added atom has displaced one of the stack's own, which leaves O199 as the interstitial. ", "In HSE06's charge +1 the added atom has pushed one of the stack's own over 2 Å away. The place given is the added atom's, and the trap may lie several Å from it.", "The defect may have further levels in its own layer's wider gap, since a charge whose orbital lies in the bands of 4H-SiC can't be kept on it here.", "In charge +2 it lies 3.9 Å into the amorphous SiO₂ from interface 2, 4H-SiC(11-20) under SiO₂.", "In charge +1 it lies 2.6 Å into the amorphous SiO₂ from interface 2, 4H-SiC(11-20) under SiO₂."], "conventions": "Edges, levels and orbitals count from each functional's own valence edge of 4H-SiC, where that layer comes nearest to the defect. A formation energy has the Fermi level there, and exchanges atoms with O₂ molecules. Atoms keep their numbers in the clean stack. The near atoms' places count from the defect's centre, with z across the layers. Each is at its periodic image nearest that, so a bond may cross the cell's edge. An IAO charge is an atom's charge in our DFT code's intrinsic atomic orbitals. A distortion includes any shift of whole layers against each other, which so small a cell can exaggerate.", "band_edges_eV": {"HSE06": {"4H-SiC": {"valence": 0.0, "conduction": 3.13}, "amorphous SiO₂": {"valence": -2.13, "conduction": 5.34}}, "HISS": {"4H-SiC": {"valence": 0.0, "conduction": 3.67}, "amorphous SiO₂": {"valence": -2.45, "conduction": 6.09}}, "TASK": {"4H-SiC": {"valence": 0.0, "conduction": 2.96}, "amorphous SiO₂": {"valence": -1.95, "conduction": 6.55}}, "r²SCAN": {"4H-SiC": {"valence": 0.0, "conduction": 2.6}, "amorphous SiO₂": {"valence": -1.71, "conduction": 4.65}}, "G₀W₀ from HSE06, in the bulk crystal, on HSE06's scale, with no like correction to the defect's levels": {"known_error": "G₀W₀'s edges aren't shown to be better than the hybrids'. It has no vertex terms or vibrations, its gap of Si is 1.41 eV, or 26% over the 1.12 measured at room temperature, and a start from r²SCAN made seven crystals' gaps 6 to 15% narrower.", "4H-SiC": {"valence": -0.68, "conduction": 3.01}}}, "lowest held charges as the Fermi level rises through the gap of 4H-SiC": {"HSE06": ["+2", "+1", "0", "−2"], "HISS": ["+2", "0", "−2"], "TASK": ["+2", "+1", "−2"], "r²SCAN": ["+2", "+1", "0", "−2"]}, "charge_transition_levels": [{"charges": "+2/+1", "eV": {"HSE06": 1.94, "HISS": 2.24, "TASK": 1.82, "r²SCAN": 1.38}, "against 4H-SiC": {"in the gap": ["HSE06", "HISS", "TASK", "r²SCAN"]}, "in_HSE06": {"both_charges_can_be_the_lowest": true, "mass_weighted_distortion_angstrom_root_u": 8.7, "note": "The two charges differ in their bonds, so the distortion and any relaxation energy include that rebonding, which may have a barrier.", "from the edges of 4H-SiC, eV": {"over_valence": 1.94, "under_conduction": 1.2}, "from the edges of amorphous SiO₂, eV": {"over_valence": 4.07, "under_conduction": 3.4}, "eV in a cell of twice the area": 2.1}}, {"charges": "+1/0", "eV": {"HSE06": 2.1, "HISS": 2.25, "TASK": 2.91, "r²SCAN": 1.94}, "against 4H-SiC": {"in the gap": ["HSE06", "HISS", "TASK", "r²SCAN"]}, "in_HSE06": {"both_charges_can_be_the_lowest": true, "mass_weighted_distortion_angstrom_root_u": 13.1, "note": "The two charges differ in their bonds, so the distortion and any relaxation energy include that rebonding, which may have a barrier.", "from the edges of 4H-SiC, eV": {"over_valence": 2.1, "under_conduction": 1.04}, "from the edges of amorphous SiO₂, eV": {"over_valence": 4.23, "under_conduction": 3.25}, "at the fixed atoms of charge 0": {"vertical_level_eV": -0.01, "relaxation_energy_eV": 2.11}, "eV in a cell of twice the area": 2.1}}, {"charges": "0/−1", "eV": {"HSE06": 2.75, "HISS": 3.18, "TASK": 1.92, "r²SCAN": 1.99}, "against 4H-SiC": {"in the gap": ["HSE06", "HISS", "TASK", "r²SCAN"]}, "in_HSE06": {"both_charges_can_be_the_lowest": false, "mass_weighted_distortion_angstrom_root_u": 17.2, "note": "The two charges differ in their bonds, so the distortion and any relaxation energy include that rebonding, which may have a barrier.", "from the edges of 4H-SiC, eV": {"over_valence": 2.75, "under_conduction": 0.38}, "from the edges of amorphous SiO₂, eV": {"over_valence": 4.88, "under_conduction": 2.59}, "at the fixed atoms of charge −1": {"vertical_level_eV": 0.06, "relaxation_energy_eV": 2.69}, "eV in a cell of twice the area": 2.59}}, {"charges": "0/−2", "eV": {"HSE06": 2.5, "HISS": 2.9, "TASK": 2.04, "r²SCAN": 1.96}, "against 4H-SiC": {"in the gap": ["HSE06", "HISS", "TASK", "r²SCAN"]}, "in_HSE06": {"both_charges_can_be_the_lowest": true, "mass_weighted_distortion_angstrom_root_u": 14.2, "note": "The two charges differ in their bonds, so the distortion and any relaxation energy include that rebonding, which may have a barrier.", "from the edges of 4H-SiC, eV": {"over_valence": 2.5, "under_conduction": 0.64}, "from the edges of amorphous SiO₂, eV": {"over_valence": 4.63, "under_conduction": 2.84}, "eV in a cell of twice the area": 2.53}}, {"charges": "−1/−2", "eV": {"HSE06": 2.25, "HISS": 2.62, "TASK": 2.17, "r²SCAN": 1.93}, "against 4H-SiC": {"in the gap": ["HSE06", "HISS", "TASK", "r²SCAN"]}, "in_HSE06": {"both_charges_can_be_the_lowest": false, "mass_weighted_distortion_angstrom_root_u": 8.4, "note": "The two charges differ in their bonds, so the distortion and any relaxation energy include that rebonding, which may have a barrier.", "from the edges of 4H-SiC, eV": {"over_valence": 2.25, "under_conduction": 0.89}, "from the edges of amorphous SiO₂, eV": {"over_valence": 4.38, "under_conduction": 3.1}, "at the fixed atoms of charge −1": {"vertical_level_eV": 3.2, "relaxation_energy_eV": 0.96}, "eV in a cell of twice the area": 2.47}}], "U = E(q+1) + E(q−1) − 2E(q), in eV, by q": {"+1": {"HSE06": 0.16, "HISS": 0.0, "TASK": 1.09, "r²SCAN": 0.56}, "0": {"HSE06": 0.65, "HISS": 0.93, "TASK": -0.99, "r²SCAN": 0.05}, "−1": {"HSE06": -0.5, "HISS": -0.56, "TASK": 0.24, "r²SCAN": -0.06}}, "charge_states": [{"charge": "+2", "formation_energy_eV": {"HSE06": -4.86, "HISS": -5.55, "r²SCAN": -4.23}, "in_HSE06": {"net_spin_moment_mu_B": 0, "atoms": [{"atom": "O248", "bonds_angstrom": {"Si7": 1.618, "Si182": 1.654}, "bond_angles_degrees": [128.8], "iao_charge": -0.87}, {"atom": "Si5", "bonds_angstrom": {"O202": 1.616, "O228": 1.791, "C18": 1.823, "C12": 1.829}, "bond_angles_degrees": [105.6, 107.8, 108.0, 110.9, 111.4, 112.8], "iao_charge": 1.45, "iao_charge_in_the_clean_stack": 1.29}, {"atom": "C6", "bonds_angstrom": {"O199": 1.121}, "iao_charge": 0.21, "iao_charge_in_the_clean_stack": -0.63}, {"atom": "Si7", "bonds_angstrom": {"O248": 1.618, "O228": 1.841, "C26": 1.854, "C8": 1.875}, "bond_angles_degrees": [99.2, 102.0, 109.5, 112.5, 113.1, 118.4], "iao_charge": 1.43, "iao_charge_in_the_clean_stack": 1.29}, {"atom": "Si19", "bonds_angstrom": {"O228": 1.82, "C38": 1.836, "C32": 1.85, "C20": 1.853}, "bond_angles_degrees": [100.4, 108.8, 110.7, 110.9, 112.8, 113.0], "iao_charge": 1.23, "iao_charge_in_the_clean_stack": 1.03}, {"atom": "Si175", "bonds_angstrom": {"O234": 1.591, "O235": 1.622, "C12": 1.832, "O226": 1.841}, "bond_angles_degrees": [101.8, 106.0, 107.5, 109.3, 109.7, 122.0], "iao_charge": 1.63, "iao_charge_in_the_clean_stack": 1.66}, {"atom": "O199", "bonds_angstrom": {"C6": 1.121}, "iao_charge": -0.19, "iao_charge_in_the_clean_stack": -0.65}, {"atom": "Si182", "bonds_angstrom": {"O221": 1.592, "O202": 1.651, "O248": 1.654, "C4": 1.902}, "bond_angles_degrees": [99.2, 107.8, 109.0, 109.7, 114.3, 115.5], "iao_charge": 1.66, "iao_charge_in_the_clean_stack": 1.67}], "new_bonds_angstrom": {"Si5–O228": 1.79, "Si7–O248": 1.62, "Si19–O228": 1.82, "Si175–O226": 1.84, "Si182–O248": 1.65}, "broken_bonds_angstrom": {"Si5–C6": 3.93, "C6–Si7": 4.11, "C6–Si19": 5.38, "Si175–O199": 4.45, "Si182–O228": 3.41}, "largest_move_of_a_host_atom_angstrom": {"within 5 Å": 3.62, "beyond": 1.02}, "included_correction_for_periodic_images_eV": 0.43, "near_atoms_angstrom": {"C6": [0.35, 0.09, -1.8], "O228": [0.45, 0.48, 2.04], "O202": [1.2, -1.71, 0.56], "Si5": [0.36, -1.3, 1.88], "O235": [-2.52, 0.32, 0.51], "O248": [2.61, 0.37, 0.44], "Si175": [-2.34, -1.29, 0.37], "O234": [-1.93, -1.66, -1.12], "O247": [-0.34, 2.76, 0.53], "O199": [0.53, -0.24, -2.86], "C12": [-1.37, -1.87, 1.82], "Si7": [2.12, 1.2, 1.74], "Si182": [2.76, -1.26, 0.25], "O229": [-0.15, 2.72, -2.32], "Si19": [-0.55, 1.19, 3.38], "Si186": [-0.28, 3.5, -0.93], "O221": [3.16, -1.75, -1.21], "Si15": [-3.18, 1.2, 1.75], "C32": [-2.3, 0.59, 3.29], "C18": [1.23, -1.97, 3.33], "C8": [2.11, 3.07, 1.65], "C26": [2.99, 0.56, 3.25], "C20": [-0.56, 3.05, 3.29], "O226": [-3.99, -2.1, 0.51], "C4": [3.86, -1.97, 1.64], "C38": [0.34, 0.55, 4.85]}}, "change of HSE06's formation energy in a cell of twice the area, eV": -0.15, "higher_forms_without_the_electronic_search": {"HSE06": [{"eV_higher": 0.21, "net_spin_moment_mu_B": 0, "new_bonds_angstrom": {"Si5–O199": 1.79, "C6–Si175": 2.05, "C6–O248": 1.11, "Si7–O199": 1.85, "Si19–O199": 1.84}, "broken_bonds_angstrom": {"Si5–C6": 3.05, "C6–Si7": 3.75, "C6–Si19": 4.49, "C6–O199": 3.05, "Si175–O199": 3.22}}], "r²SCAN": [{"eV_higher": 0.17, "net_spin_moment_mu_B": 0, "new_bonds_angstrom": {"Si5–O199": 1.79, "C6–Si175": 2.04, "C6–O248": 1.12, "Si7–O199": 1.85, "Si19–O199": 1.84}, "broken_bonds_angstrom": {"Si5–C6": 3.04, "C6–Si7": 3.74, "C6–Si19": 4.49, "C6–O199": 3.04, "Si175–O199": 3.2}}, {"eV_higher": 0.37, "net_spin_moment_mu_B": 0, "new_bonds_angstrom": {"Si5–O228": 1.79, "C6–Si175": 2.04, "Si7–O248": 1.63, "Si19–O228": 1.84, "Si182–O248": 1.67}, "broken_bonds_angstrom": {"Si5–C6": 3.04, "C6–Si7": 3.74, "C6–Si19": 4.49, "Si175–O199": 3.11, "Si182–O228": 3.41}}, {"eV_higher": 2.93, "net_spin_moment_mu_B": 0, "new_bonds_angstrom": {"C6–O228": 1.34, "Si7–O248": 1.64, "Si19–O228": 1.87, "Si182–O248": 1.7}, "broken_bonds_angstrom": {"C6–Si7": 2.49, "C6–Si19": 2.79, "Si182–O228": 3.77}}]}}, {"charge": "+1", "formation_energy_eV": {"HSE06": -2.92, "HISS": -3.3, "r²SCAN": -2.84}, "in_HSE06": {"net_spin_moment_mu_B": 1, "atoms": [{"atom": "O248", "bonds_angstrom": {"C6": 1.154}, "iao_charge": -0.24}, {"atom": "C6", "bonds_angstrom": {"O248": 1.154, "Si175": 1.925}, "bond_angles_degrees": [147.2], "iao_charge": 0.06, "iao_charge_in_the_clean_stack": -0.63}, {"atom": "Si5", "bonds_angstrom": {"O202": 1.618, "C18": 1.802, "C12": 1.804, "O199": 1.816}, "bond_angles_degrees": [106.6, 107.5, 108.4, 108.4, 110.3, 115.4], "iao_charge": 1.41, "iao_charge_in_the_clean_stack": 1.29}, {"atom": "Si7", "bonds_angstrom": {"O228": 1.616, "O199": 1.826, "C26": 1.853, "C8": 1.88}, "bond_angles_degrees": [98.8, 102.0, 109.1, 112.4, 113.1, 119.1], "iao_charge": 1.43, "iao_charge_in_the_clean_stack": 1.29}, {"atom": "Si19", "bonds_angstrom": {"O199": 1.819, "C38": 1.841, "C32": 1.848, "C20": 1.855}, "bond_angles_degrees": [99.4, 108.5, 111.2, 111.6, 112.9, 113.1], "iao_charge": 1.23, "iao_charge_in_the_clean_stack": 1.03}, {"atom": "O199", "bonds_angstrom": {"Si5": 1.816, "Si19": 1.819, "Si7": 1.826}, "bond_angles_degrees": [114.0, 115.0, 119.1], "iao_charge": -0.8, "iao_charge_in_the_clean_stack": -0.65}, {"atom": "Si175", "bonds_angstrom": {"O234": 1.606, "O235": 1.623, "C12": 1.918, "C6": 1.925}, "bond_angles_degrees": [90.1, 97.2, 107.3, 112.1, 117.6, 132.3], "iao_charge": 1.4, "iao_charge_in_the_clean_stack": 1.66}], "new_bonds_angstrom": {"Si5–O199": 1.82, "C6–Si175": 1.93, "C6–O248": 1.15, "Si7–O199": 1.83, "Si19–O199": 1.82}, "broken_bonds_angstrom": {"Si5–C6": 3.38, "C6–Si7": 3.93, "C6–Si19": 4.64, "C6–O199": 3.29, "Si175–O199": 3.1}, "largest_move_of_a_host_atom_angstrom": {"within 5 Å": 3.0, "beyond": 0.36}, "hirshfeld_spins": {"C6": 0.39, "O248": 0.2, "Si175": 0.2}, "hyperfine_couplings_MHz": [{"atom": "Si175", "isotope": "Si-29", "isotropic": -305.5, "principal_values": [-354.1, -282.8, -279.6]}, {"atom": "C6", "isotope": "C-13", "isotropic": 186.2, "principal_values": [146.6, 152.1, 259.9]}, {"atom": "O248", "isotope": "O-17", "isotropic": -25.4, "principal_values": [-105.2, 12.4, 16.7]}, {"atom": "C12", "isotope": "C-13", "isotropic": 60.5, "principal_values": [56.6, 57.2, 67.7]}], "localised_orbitals": [{"eV": 1.01, "spin": "up", "filling": 1.0, "share_on_the_near_atoms": 0.86, "largest_shares": {"C6": 0.4, "O248": 0.21, "Si175": 0.17}}], "included_correction_for_periodic_images_eV": 0.02, "near_atoms_angstrom": {"C6": [-0.3, -0.02, -1.09], "O248": [0.75, -0.05, -1.57], "Si175": [-1.55, -0.84, 0.12], "O199": [0.49, 0.47, 2.07], "O202": [1.26, -1.78, 0.62], "Si5": [0.42, -1.34, 1.93], "O235": [-2.4, 0.5, 0.47], "O228": [2.63, 0.34, 0.47], "O247": [-0.34, 2.75, 0.54], "C12": [-1.31, -1.81, 1.76], "O234": [-2.09, -1.78, -1.06], "Si7": [2.14, 1.18, 1.75], "Si182": [2.79, -1.3, 0.28], "O229": [-0.18, 2.72, -2.3], "Si19": [-0.55, 1.19, 3.38], "Si186": [-0.3, 3.51, -0.91], "Si15": [-3.16, 1.2, 1.74], "C32": [-2.29, 0.58, 3.28], "C8": [2.11, 3.06, 1.66], "C18": [1.26, -1.99, 3.39], "C26": [3.01, 0.54, 3.26], "C20": [-0.56, 3.04, 3.3], "C38": [0.35, 0.54, 4.85]}}, "change of HSE06's formation energy in a cell of twice the area, eV": 0.02, "higher_forms_without_the_electronic_search": {"r²SCAN": [{"eV_higher": 1.46, "net_spin_moment_mu_B": 1, "new_bonds_angstrom": {"Si5–O199": 1.76, "C6–O248": 1.23, "Si7–O199": 1.93, "Si19–O199": 1.76, "Si175–O248": 1.81}, "broken_bonds_angstrom": {"Si5–C6": 3.25, "C6–Si19": 3.82, "C6–O199": 2.45, "Si175–O199": 2.98}}, {"eV_higher": 1.59, "net_spin_moment_mu_B": 1, "new_bonds_angstrom": {"Si5–O199": 1.81, "C6–O248": 1.25, "Si7–O199": 1.82, "Si19–O199": 1.83, "Si175–O248": 1.74}, "broken_bonds_angstrom": {"Si5–C6": 3.58, "C6–Si7": 3.17, "C6–Si19": 4.54, "C6–O199": 3.06, "Si175–O199": 3.11}}, {"eV_higher": 1.72, "net_spin_moment_mu_B": 1, "new_bonds_angstrom": {"C6–O248": 1.37, "Si19–O199": 1.63, "Si175–O248": 1.71}, "broken_bonds_angstrom": {"C6–Si19": 2.8, "Si175–O199": 2.7}}, {"eV_higher": 2.16, "net_spin_moment_mu_B": 1, "new_bonds_angstrom": {"C6–O228": 1.37, "Si7–O248": 1.63, "Si19–O228": 1.8, "Si182–O248": 1.68}, "broken_bonds_angstrom": {"C6–Si7": 2.52, "C6–Si19": 2.59, "Si182–O228": 3.77}}]}}, {"charge": "0", "formation_energy_eV": {"HSE06": -0.82, "HISS": -1.06, "r²SCAN": -0.9}, "in_HSE06": {"net_spin_moment_mu_B": 0, "atoms": [{"atom": "O248", "bonds_angstrom": {"C6": 1.428, "Si175": 1.665}, "bond_angles_degrees": [108.6], "iao_charge": -0.65}, {"atom": "C6", "bonds_angstrom": {"O199": 1.361, "O248": 1.428, "Si7": 1.858, "Si5": 1.867}, "bond_angles_degrees": [95.0, 106.4, 108.2, 108.9, 114.7, 122.5], "iao_charge": -0.16, "iao_charge_in_the_clean_stack": -0.63}, {"atom": "Si19", "bonds_angstrom": {"O199": 1.592, "C32": 1.836, "C38": 1.849, "C20": 1.849}, "bond_angles_degrees": [95.1, 97.7, 114.1, 114.9, 115.3, 117.2], "iao_charge": 1.27, "iao_charge_in_the_clean_stack": 1.03}, {"atom": "Si175", "bonds_angstrom": {"O234": 1.605, "O235": 1.622, "O248": 1.665, "C12": 1.9}, "bond_angles_degrees": [105.4, 106.2, 106.9, 110.5, 111.3, 115.8], "iao_charge": 1.66, "iao_charge_in_the_clean_stack": 1.66}, {"atom": "O199", "bonds_angstrom": {"C6": 1.361, "Si19": 1.592}, "bond_angles_degrees": [141.0], "iao_charge": -0.65, "iao_charge_in_the_clean_stack": -0.65}], "new_bonds_angstrom": {"C6–O248": 1.43, "Si19–O199": 1.59, "Si175–O248": 1.66}, "broken_bonds_angstrom": {"C6–Si19": 2.78, "Si175–O199": 2.7}, "largest_move_of_a_host_atom_angstrom": {"within 5 Å": 1.68, "beyond": 0.19}, "localised_orbitals": [{"eV": 0.14, "spin": "both", "filling": 1.0, "share_on_the_near_atoms": 0.78, "largest_shares": {"C6": 0.24, "O199": 0.17, "O248": 0.11, "Si5": 0.08}}], "included_correction_for_periodic_images_eV": 0.0, "near_atoms_angstrom": {"O248": [0.0, 0.0, 0.0], "C6": [0.58, 0.25, 1.28], "Si175": [-1.47, -0.75, 0.22], "O199": [-0.34, 0.94, 2.0], "Si5": [0.56, -1.54, 1.82], "O235": [-2.53, 0.44, 0.48], "O234": [-1.81, -1.53, -1.14], "O202": [1.45, -2.15, 0.57], "C12": [-1.27, -1.85, 1.77], "Si7": [2.23, 1.09, 1.48], "O228": [2.94, 0.18, 0.3], "O247": [-0.4, 2.89, 0.51], "Si182": [2.91, -1.46, 0.25], "O229": [-0.15, 2.74, -2.3], "Si186": [-0.29, 3.59, -0.94], "Si19": [-0.74, 1.27, 3.5], "Si15": [-3.19, 1.2, 1.77], "C32": [-2.44, 0.59, 3.38], "C20": [-0.63, 3.12, 3.38], "C38": [0.3, 0.54, 4.84]}}, "change of HSE06's formation energy in a cell of twice the area, eV": 0.02, "higher_forms_without_the_electronic_search": {"r²SCAN": [{"eV_higher": 0.28, "net_spin_moment_mu_B": 0, "new_bonds_angstrom": {"Si5–Si175": 2.34, "Si5–O199": 1.96, "C6–Si175": 2.11, "C6–O248": 1.15, "Si7–O199": 1.76, "Si19–O199": 1.75}, "broken_bonds_angstrom": {"Si5–C6": 3.43, "C6–Si7": 4.05, "C6–Si19": 4.91, "C6–O199": 3.6, "Si175–O199": 2.99}}, {"eV_higher": 0.35, "net_spin_moment_mu_B": 0, "new_bonds_angstrom": {"C6–O248": 1.48, "Si15–O199": 1.59, "C16–O199": 1.42, "Si175–O248": 1.66}, "broken_bonds_angstrom": {"C6–O199": 3.59, "Si15–C16": 2.74, "Si175–O199": 3.44}}, {"eV_higher": 0.44, "net_spin_moment_mu_B": 0, "new_bonds_angstrom": {"C6–C26": 1.73, "Si7–O199": 1.66, "Si7–O248": 1.64, "C8–O248": 1.47}, "broken_bonds_angstrom": {"C6–O199": 2.69, "Si7–C8": 2.81, "Si7–C26": 2.95}}, {"eV_higher": 0.5, "net_spin_moment_mu_B": 0, "new_bonds_angstrom": {"C6–Si175": 1.84, "C6–O248": 1.21, "Si7–O199": 1.69, "Si19–O199": 1.67}, "broken_bonds_angstrom": {"C6–Si7": 3.2, "C6–Si19": 3.86, "C6–O199": 2.56, "Si175–O199": 3.45}}, {"eV_higher": 0.82, "net_spin_moment_mu_B": 0, "new_bonds_angstrom": {"Si5–O228": 1.82, "Si7–O248": 1.62, "Si19–O228": 1.81, "Si175–O226": 1.63, "Si182–O248": 1.66}, "broken_bonds_angstrom": {"Si5–C6": 3.97, "C6–Si7": 4.08, "C6–Si19": 5.42, "Si175–O199": 4.54, "Si180–O226": 2.51, "Si182–O228": 3.42}}, {"eV_higher": 0.9, "net_spin_moment_mu_B": 0, "new_bonds_angstrom": {"C6–O248": 1.45, "Si7–O199": 1.61, "Si175–O248": 1.64}, "broken_bonds_angstrom": {"C6–Si7": 2.67, "Si175–O199": 3.69}}, {"eV_higher": 0.96, "net_spin_moment_mu_B": 0, "new_bonds_angstrom": {"Si5–O199": 1.74, "C6–Si175": 2.12, "C6–O248": 1.19, "Si7–O199": 1.97, "Si19–O199": 1.7}, "broken_bonds_angstrom": {"Si5–C6": 2.87, "C6–Si19": 3.86, "C6–O199": 2.47, "Si175–O199": 2.81}}, {"eV_higher": 2.32, "net_spin_moment_mu_B": 0, "new_bonds_angstrom": {"Si175–O248": 1.66, "O199–O248": 1.47}, "broken_bonds_angstrom": {"Si175–O199": 2.45}}, {"eV_higher": 2.46, "net_spin_moment_mu_B": 0, "new_bonds_angstrom": {"Si7–O248": 1.61, "Si186–O248": 1.76}, "broken_bonds_angstrom": {"Si7–C26": 3.27}}, {"eV_higher": 3.02, "net_spin_moment_mu_B": 0, "new_bonds_angstrom": {"Si186–O248": 1.81, "O199–O248": 1.53}}, {"eV_higher": 3.07, "net_spin_moment_mu_B": 0, "new_bonds_angstrom": {"Si186–O248": 1.7, "O229–O248": 1.51}}]}}, {"charge": "−1", "formation_energy_eV": {"HSE06": 1.93, "HISS": 2.12, "r²SCAN": 1.09}, "in_HSE06": {"net_spin_moment_mu_B": 1, "atoms": [{"atom": "O248", "bonds_angstrom": {"Si7": 1.595, "Si186": 1.791}, "bond_angles_degrees": [125.6], "iao_charge": -0.9}, {"atom": "C8", "bonds_angstrom": {"Si21": 1.835, "Si1": 1.847, "Si165": 1.875}, "bond_angles_degrees": [102.2, 110.8, 129.8], "iao_charge": -0.89, "iao_charge_in_the_clean_stack": -1.11}, {"atom": "C6", "bonds_angstrom": {"C26": 1.743, "Si7": 1.896, "Si5": 1.978, "Si19": 2.029}, "bond_angles_degrees": [91.9, 98.2, 107.3, 111.3, 120.7, 120.9], "iao_charge": -0.76, "iao_charge_in_the_clean_stack": -0.63}, {"atom": "O199", "bonds_angstrom": {"Si175": 1.616, "Si7": 1.65}, "bond_angles_degrees": [152.7], "iao_charge": -0.92, "iao_charge_in_the_clean_stack": -0.65}, {"atom": "Si7", "bonds_angstrom": {"O248": 1.595, "O228": 1.631, "O199": 1.65, "C6": 1.896}, "bond_angles_degrees": [98.9, 101.2, 104.4, 105.3, 111.1, 135.0], "iao_charge": 1.62, "iao_charge_in_the_clean_stack": 1.29}, {"atom": "C26", "bonds_angstrom": {"C6": 1.743, "Si39": 1.887, "Si25": 1.898, "Si27": 2.054}, "bond_angles_degrees": [99.2, 101.7, 102.3, 102.5, 110.2, 139.4], "iao_charge": -0.74, "iao_charge_in_the_clean_stack": -1.08}], "new_bonds_angstrom": {"C6–C26": 1.74, "Si7–O199": 1.65, "Si7–O248": 1.59, "Si186–O248": 1.79}, "broken_bonds_angstrom": {"C6–O199": 2.7, "Si7–C8": 3.04, "Si7–C26": 3.16}, "largest_move_of_a_host_atom_angstrom": {"within 5 Å": 1.59, "beyond": 0.32}, "hirshfeld_spins": {"C8": 0.6}, "hyperfine_couplings_MHz": [{"atom": "C8", "isotope": "C-13", "isotropic": 113.9, "principal_values": [46.8, 47.5, 247.4]}, {"atom": "Si165", "isotope": "Si-29", "isotropic": 36.3, "principal_values": [32.1, 37.0, 39.6]}, {"atom": "Si21", "isotope": "Si-29", "isotropic": 31.4, "principal_values": [28.2, 31.5, 34.5]}, {"atom": "Si1", "isotope": "Si-29", "isotropic": 32.5, "principal_values": [31.5, 32.5, 33.4]}], "localised_orbitals": [{"eV": 3.17, "spin": "down", "filling": 0.0, "share_on_the_near_atoms": 0.69, "largest_shares": {"C8": 0.54}}], "included_correction_for_periodic_images_eV": 0.14, "near_atoms_angstrom": {"O199": [-0.08, -0.02, -0.09], "Si7": [1.27, 0.82, 0.36], "Si175": [-1.49, -0.75, 0.23], "Si5": [0.58, -1.34, 1.98], "O248": [1.28, 2.11, -0.58], "O202": [1.35, -2.08, 0.71], "C6": [1.19, 0.53, 2.23], "O235": [-2.53, 0.47, 0.47], "O228": [2.63, 0.01, -0.03], "O234": [-1.93, -1.55, -1.1], "C12": [-1.23, -1.76, 1.8], "O247": [-0.5, 2.85, 0.77], "Si182": [2.83, -1.57, 0.24], "Si186": [-0.09, 3.23, -0.84], "Si19": [-0.38, 1.2, 3.33], "O229": [-0.24, 2.67, -2.39], "Si15": [-3.2, 1.21, 1.76], "C26": [2.65, 0.47, 3.18], "Si1": [0.29, 3.71, 1.89], "C8": [2.1, 3.43, 1.69], "Si25": [2.98, -1.39, 3.32], "Si165": [2.43, 4.17, -0.01], "Si39": [2.06, 1.16, 4.84], "Si27": [4.59, 1.14, 3.1], "Si21": [2.99, 3.69, 3.27]}}, "change of HSE06's formation energy in a cell of twice the area, eV": -0.14, "higher_forms_without_the_electronic_search": {"HSE06": [{"eV_higher": 0.43, "net_spin_moment_mu_B": 1, "new_bonds_angstrom": {"Si7–O248": 1.62, "Si186–O248": 1.75}, "broken_bonds_angstrom": {"Si7–C26": 3.18}}], "r²SCAN": [{"eV_higher": 0.48, "net_spin_moment_mu_B": 1, "new_bonds_angstrom": {"Si7–O248": 1.62, "Si186–O248": 1.75}, "broken_bonds_angstrom": {"Si7–C26": 3.17}}, {"eV_higher": 0.54, "net_spin_moment_mu_B": 1, "new_bonds_angstrom": {"Si7–O248": 1.86, "Si165–O248": 1.63}, "broken_bonds_angstrom": {"C8–Si165": 2.83}}]}}, {"charge": "−2", "formation_energy_eV": {"HSE06": 4.18, "HISS": 4.74, "r²SCAN": 3.02}, "in_HSE06": {"net_spin_moment_mu_B": 0, "atoms": [{"atom": "O248", "bonds_angstrom": {"Si7": 1.638, "Si186": 1.736}, "bond_angles_degrees": [127.8], "iao_charge": -0.93}, {"atom": "Si7", "bonds_angstrom": {"O248": 1.638, "O228": 1.641, "C6": 1.886, "C8": 1.921}, "bond_angles_degrees": [95.7, 100.7, 104.0, 108.9, 115.6, 129.0], "iao_charge": 1.47, "iao_charge_in_the_clean_stack": 1.29}, {"atom": "C26", "bonds_angstrom": {"Si39": 1.793, "Si27": 1.796, "Si25": 1.809}, "bond_angles_degrees": [109.2, 112.5, 112.7], "iao_charge": -1.19, "iao_charge_in_the_clean_stack": -1.08}], "new_bonds_angstrom": {"Si7–O248": 1.64, "Si186–O248": 1.74}, "broken_bonds_angstrom": {"Si7–C26": 2.95}, "largest_move_of_a_host_atom_angstrom": {"within 5 Å": 0.95, "beyond": 0.18}, "included_correction_for_periodic_images_eV": 0.38, "near_atoms_angstrom": {"O199": [-0.41, 0.24, 0.44], "C6": [0.32, 0.47, 1.7], "Si175": [-1.67, -0.77, 0.35], "O248": [1.15, 2.0, -0.59], "Si7": [1.7, 1.43, 0.85], "O202": [1.3, -1.92, 0.61], "Si5": [0.47, -1.36, 1.92], "O234": [-1.83, -1.44, -1.11], "O228": [2.74, 0.27, 0.34], "O235": [-2.83, 0.35, 0.46], "C12": [-1.33, -1.87, 1.82], "O247": [-0.57, 2.97, 0.76], "Si182": [2.8, -1.34, 0.31], "Si186": [-0.09, 3.17, -0.86], "Si19": [-0.56, 1.19, 3.24], "O229": [-0.19, 2.69, -2.46], "Si15": [-3.3, 1.19, 1.79], "C8": [2.09, 3.16, 1.6], "C26": [2.97, 0.49, 3.34], "Si25": [3.01, -1.32, 3.31], "Si39": [2.1, 1.14, 4.77], "Si27": [4.66, 1.12, 3.22]}}, "change of HSE06's formation energy in a cell of twice the area, eV": 0.09, "higher_forms_without_the_electronic_search": {"r²SCAN": [{"eV_higher": 0.21, "net_spin_moment_mu_B": 0, "new_bonds_angstrom": {"C6–C26": 1.75, "Si7–O199": 1.72, "Si7–O248": 1.6, "Si186–O248": 1.73}, "broken_bonds_angstrom": {"C6–O199": 2.57, "Si7–C8": 2.69, "Si7–C26": 3.11}}, {"eV_higher": 0.71, "net_spin_moment_mu_B": 0, "new_bonds_angstrom": {"Si174–O248": 1.82, "Si182–O248": 1.6}, "broken_bonds_angstrom": {"C4–Si182": 3.05}}]}}], "to_add_to_HSE06's_formation_energies_eV": {"with O from amorphous SiO₂ that is in equilibrium with the element Si": 4.29}, "agreement_of_the_functionals": {"formation_energies_of_one_sign": "5 of 5"}, "run_times": ["r²SCAN relaxation in our DFT code, 32 runs (247 to 248 atoms): 31 to 432 s each on 16 vCPUs (AMD EPYC, AMD EPYC 9755, Intel Xeon, Intel Xeon Platinum 8488C).", "search of the defect's forms with the learned potential PET-MAD, 2 runs (248 atoms): 519 to 860 s each on 16 vCPUs (AMD EPYC).", "r²SCAN single point with a search for lower states in our DFT code, 7 runs (247 to 248 atoms): 78 to 301 s each on 16 vCPUs (AMD EPYC, Intel Xeon).", "r²SCAN rough single points on the proposed forms in our DFT code, 6 runs (248 atoms): 69 to 190 s each on 16 vCPUs (AMD EPYC, Intel Xeon).", "relaxations with a learned potential, and not DFT, 12 runs (248 atoms): 5 to 22 s each on one shared H100.", "HSE06 relaxation in our DFT code, 7 runs (247 to 248 atoms): 144 to 990 s each on 16 vCPUs (AMD EPYC, Intel Xeon).", "HSE06 single point with a search for lower states in our DFT code (247 atoms): 29 s on one H200.", "HSE06 single point with a search for lower states in our DFT code, 10 runs (248 atoms): 26 to 77 s each on one H100.", "r²SCAN relaxation in our DFT code, 8 runs (247 to 248 atoms): 10 to 20 s each on one H100.", "r²SCAN single point with a search for lower states in our DFT code (248 atoms): 14 s on one H100.", "HSE06 relaxation in our DFT code, 6 runs (248 to 495 atoms): 26 to 71 s each on one H100.", "HISS single point with a search for lower states in our DFT code, 5 runs (248 atoms): 41 to 67 s each on one H100.", "HISS single point with a search for lower states in our DFT code (247 atoms): 47 s on one H200.", "TASK single point with a search for lower states in our DFT code, 5 runs (248 atoms): 10 to 22 s each on one H100.", "TASK single point with a search for lower states in our DFT code (247 atoms): 69 s on 16 vCPUs (AMD EPYC).", "HSE06 relaxation in our DFT code (494 atoms): 749 s on 32 vCPUs (AMD EPYC)."]}